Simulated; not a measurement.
{"formula": "Y2Sc2CSb2", "space_group": "I4/mmm", "property": "a calculation that gave no result", "of": {"calculation": "magnetocrystalline anisotropy", "settings": {"functional": "r2SCAN", "self-consistent": false}}, "method": {"name": "magnetocrystalline anisotropy, for the crystal as relaxed in r²SCAN", "program": "dft"}, "caution": "The crystal's structure or ground state is in some doubt; see the notes after the results.", "structure": {"cell": {"a": 4.486, "c": 15.729}, "sites": [["Y", "4e", 0, 0, 0.161], ["Sc", "4c", 0, 0.5, 0], ["C", "2a", 0, 0, 0], ["Sb", "4e", 0, 0, 0.3622]], "relaxed_in": "r²SCAN", "starting_structure": "a calculated one from the Alexandria database"}, "ground_state": {"method": "r²SCAN", "program": "dft", "energy_above_hull_meV_per_atom": 0, "magnetic_order": "ferromagnetic"}, "notes_on_the_results": {"notes": ["The anisotropy is not settled, since the spins' response to spin–orbit coupling could not be solved.", "The remaining notes are on the crystal's structure and ground state.", "DFT often gives a metal weak moments that the real one lacks, so this one's may not be real."]}, "run_times": {"this_calculation": ["r²SCAN single point with force-theorem magnetic anisotropy, stopped by an error (7 atoms, 243 k-points, spin-polarised): 18 s on 16 vCPUs (AMD EPYC)."]}}